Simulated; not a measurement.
{"film": "amorphous In–Ga–Zn oxide (In:Ga:Zn = 1:1:2)", "defect": "one added H", "method": "Plane-wave PAW DFT in VASP 6.6.1, with the potentials In_d, Ga_d_GW, Zn, O and H, at 450 eV, in a periodic amorphous cell of about 72 metal atoms, made self-consistent at the one k-point (¼, ¼, ¼). Each run begins with a rough one in PBEsol, which in a charged cell gives a BRMIX warning, as it starts from neutral atoms. Every run is a single point at a structure that r²SCAN relaxed in our DFT code, in a cell that a learned potential had quenched. A defect's structure is a minimum from a search about one site. It needn't be the lowest there, nor its charge the stable one. The cell has one defect for about 100 O, and a uniform background cancels any charge. Its O are matched to the perfect film's by the least movement, which also names any vacant site, and a distance from the defect is from the nearest of that site and its H. The O K edge is the absorption of X-rays by one O's 1s electron, in the dipole approximation, as the mean of three polarisations. The cell is made self-consistent, without spin, with a whole 1s electron or half of one taken from that O and from the cell, in the meta-GGA r²SCAN or LAK. With that density held, the empty levels are found at four special k-points. A line's energy is its level, plus the cost in total energy of the whole hole in the same functional, plus one constant for each method, which puts crystalline ZnO's highest peak at 537.6 eV, the median of seven published spectra, which span 1.1 eV. Lines are Gaussians, 1 eV wide at half height, and there are no vibrations or excitations of a second electron. Everything is for 528 to 548 eV. The edge is where the cross-section first reaches 0.25 Mb, the mean energy is weighted by it, and a peak is a maximum that stands out by 3% of the highest. An initial-state shift is the depth of r²SCAN's 1s level with no hole, less the mean in the perfect cell. For that, the levels of the half of the atoms that lie furthest from the defect are aligned with the perfect cell's. The O is the hydroxyl's, or at a vacancy the one within 4 Å whose level the vacancy changes most, up or down. It's compared with the O at the same site of the perfect film. A film's spectrum would be the mean over all its O. The initial-state shifts aren't corrected for the charged defect's periodic images or background. In, Ga and Zn count as bonded to O within 2.65, 2.35 and 2.5 Å, and to H within 2.45, 2.2 and 2.25, and H to O within 1.3.", "film's_making": "The film is modelled by 8 cubic, periodic and stoichiometric cells of 162 atoms, with no surface and no hydrogen of their own. A learned potential cooled each from a melt, at 30 K/ps from 1,900 to 700 K, at no pressure. Most compositions were cooled more slowly, but those like this one then tend to crystallise. r²SCAN relaxed the cells to zero pressure, though a cube keeps a shear stress of about 1 GPa, and aged them: it put a vacancy (neutral, and +2) or a proton at each O, or a hydride beside each metal atom, relaxed, undid that and relaxed again, and kept any form that was over 0.04 eV lower with no O–O or metal–metal bond. A wider search can still find lower ones. A sputtered or ALD film isn't made so, and its structure may differ.", "known_errors": "At three sites in r²SCAN with a whole hole, a 3×3×3 mesh in place of the four k-points changed the cross-section by 1% on average, and moved the edge and peaks by at most 0.1 eV, though a faint peak can come or go. No larger cell was tried, and no second code has repeated a spectrum.", "lab_check": "Six measured peaks of crystalline β-Ga₂O₃, In₂O₃ and Mg(OH)₂ were compared with our nearest ones. On the scale that we had fixed beforehand, from the highest peaks of ZnO and MgO, r²SCAN's with a whole hole were 1.0 eV off on average, or 30% of the peaks' spacing, which misses our bar of 15%. That matched different peaks of MgO, so after seeing the spectra we set the scale here on ZnO alone. On it the miss is 0.5 eV (15%) with a whole hole in either functional, which is no fresh test. Half a hole does as well on the oxides, but gives no separate first peak in the hydroxide. The heights weren't checked, and we found no measured spectrum of a film like these or of a defect.", "series": "O K edges: added H atoms in amorphous In–Ga–Zn oxide (In:Ga:Zn = 1:1:2)", "cell": {"name": "cell 4, site 107", "atoms_with_no_defect": "In18 Ga18 Zn36 O90", "side_Å": 12.73, "film's_density_g/cm³": 5.67}, "charge": "+1", "hydrogen_is": "a hydroxyl", "atoms_within_4_Å_of_the_defect_or_described_below,_by_their_numbers_in_this_cell,_xyz_in_Å": "H 162: 0.00 0.00 0.00; O 112: 0.53 0.42 -0.69; Zn 64: -2.50 -0.06 -0.01; O 88: -1.82 -1.86 0.19; Zn 43: 1.70 2.03 0.10; In 13: -0.38 0.37 -2.67; O 132: 1.31 -2.41 0.05; O 105: 0.05 0.93 2.59; O 92: -2.05 1.85 0.21; In 16: 2.29 -1.06 -1.27; Ga 23: -0.35 -2.81 0.71; Zn 62: -0.66 2.49 1.65; O 93: -2.49 -0.10 -2.07; O 144: 0.83 -1.39 -2.82; O 73: 3.14 0.83 -0.70; O 107: 0.40 3.39 0.30; O 86: 2.72 1.80 1.84; Ga 24: 1.84 0.93 3.20; O 115: -1.45 2.27 -2.80; In 11: -0.95 3.57 -1.27", "about_this_form": ["The film doesn't go back once this defect is undone, so its changes include a lasting rearrangement."], "O": "atom 112", "is": "a hydroxyl's O", "neighbours_(and_how_many_O_each_metal_has)": "Zn at 2.14 Å (5 O), In at 2.18 Å (6 O), In at 2.37 Å (6 O); H at 0.967 Å", "from_the_defect_Å": 0.97, "in_the_perfect_film": "Zn at 2.03 Å (4 O), Zn at 2.11 Å (4 O), In at 2.11 Å (6 O), In at 2.32 Å (6 O)", "moved_from_there_Å": 0.18, "initial-state_shift_in_r²SCAN_eV": 0.96, "of_which_the_change_from_the_perfect_film_eV": 1.12, "absorption_in_the_perfect_film": {"cross-section_in_Mb_at_every_0.5_eV_from_528_eV": {"r²SCAN, whole hole": "0.00 0.00 0.00 0.00 0.01 0.05 0.13 0.25 0.44 0.71 0.98 1.06 0.90 0.68 0.56 0.60 0.75 0.86 0.92 0.83 0.71 0.61 0.51 0.53 0.60 0.57 0.51 0.47 0.41 0.33 0.30 0.29 0.29 0.30 0.32 0.35 0.34 0.30 0.29 0.30 0.31", "r²SCAN, half a hole": "0.00 0.00 0.00 0.01 0.04 0.10 0.19 0.29 0.47 0.71 0.99 1.11 0.91 0.71 0.66 0.74 0.85 0.98 1.07 1.05 0.94 0.76 0.70 0.75 0.75 0.70 0.68 0.61 0.50 0.41 0.37 0.35 0.36 0.38 0.41 0.41 0.36 0.33 0.33 0.34 0.36", "LAK, whole hole": "0.00 0.00 0.00 0.00 0.01 0.05 0.13 0.27 0.46 0.73 0.97 1.04 0.88 0.67 0.56 0.61 0.73 0.84 0.90 0.80 0.66 0.57 0.47 0.50 0.58 0.56 0.49 0.46 0.40 0.33 0.30 0.28 0.28 0.30 0.32 0.34 0.32 0.29 0.28 0.30 0.31"}, "peaks_in_eV_(and_Mb)": {"r²SCAN, whole hole": "533.4 (1.07), 536.9 (0.92), 540.1 (0.61), 545.6 (0.35)", "r²SCAN, half a hole": "533.4 (1.11), 537.1 (1.07), 539.7 (0.76), 545.2 (0.42)", "LAK, whole hole": "533.4 (1.05), 536.9 (0.90), 540.1 (0.58), 545.5 (0.34)"}, "edge_eV": {"r²SCAN, whole hole": 531.49, "r²SCAN, half a hole": 531.32, "LAK, whole hole": 531.45}, "mean_energy_eV": {"r²SCAN, whole hole": 538.11, "r²SCAN, half a hole": 538.27, "LAK, whole hole": 538.07}}, "absorption_with_the_defect": {"cross-section_in_Mb_at_every_0.5_eV_from_528_eV": {"r²SCAN, whole hole": "0.00 0.00 0.00 0.00 0.00 0.00 0.00 0.00 0.03 0.09 0.21 0.42 0.79 1.19 1.30 1.17 0.89 0.71 0.70 0.77 0.85 0.89 0.87 0.76 0.67 0.60 0.55 0.53 0.51 0.46 0.44 0.43 0.38 0.32 0.30 0.33 0.41 0.46 0.44 0.43 0.41", "r²SCAN, half a hole": "0.00 0.00 0.00 0.00 0.00 0.00 0.00 0.01 0.04 0.09 0.16 0.26 0.46 0.74 1.05 1.12 0.89 0.73 0.75 0.88 0.99 1.10 1.09 0.98 0.85 0.77 0.77 0.74 0.66 0.61 0.61 0.54 0.45 0.37 0.34 0.39 0.48 0.54 0.53 0.48 0.45", "LAK, whole hole": "0.00 0.00 0.00 0.00 0.00 0.00 0.00 0.00 0.04 0.12 0.24 0.46 0.82 1.16 1.24 1.17 0.95 0.74 0.69 0.73 0.78 0.83 0.85 0.75 0.64 0.58 0.52 0.49 0.49 0.46 0.43 0.43 0.38 0.33 0.30 0.32 0.38 0.44 0.43 0.41 0.40"}, "peaks_in_eV_(and_Mb)": {"r²SCAN, whole hole": "534.9 (1.30), 538.7 (0.89), 546.5 (0.46)", "r²SCAN, half a hole": "535.3 (1.14), 538.7 (1.12), 546.6 (0.54)", "LAK, whole hole": "534.9 (1.24), 538.9 (0.86), 546.6 (0.44)"}, "edge_eV": {"r²SCAN, whole hole": 533.13, "r²SCAN, half a hole": 533.45, "LAK, whole hole": 533.03}, "mean_energy_eV": {"r²SCAN, whole hole": 539.16, "r²SCAN, half a hole": 539.76, "LAK, whole hole": 539.08}}, "change_from_the_perfect_film_eV": {"edge": {"r²SCAN, whole hole": 1.64, "r²SCAN, half a hole": 2.12, "LAK, whole hole": 1.58}, "mean energy": {"r²SCAN, whole hole": 1.04, "r²SCAN, half a hole": 1.49, "LAK, whole hole": 1.01}}, "run_times": ["r²SCAN ground state, with core levels and field gradients, in VASP, 2 runs (162 to 163 atoms): 636 to 904 s each on 16 vCPUs (AMD EPYC, Intel Xeon).", "r²SCAN single point with a core hole, and its absorption at that density, in VASP, 2 runs (162 to 163 atoms): 1,975 to 2,023 s each on 16 vCPUs (AMD EPYC, Intel Xeon).", "r²SCAN single point with half a core hole, and its absorption at that density, in VASP, 2 runs (162 to 163 atoms): 1,784 to 2,440 s each on 16 vCPUs (AMD EPYC, Intel Xeon).", "LAK single point with a core hole, and its absorption at that density, in VASP, 2 runs (162 to 163 atoms): 2,543 to 2,605 s each on 16 vCPUs (AMD EPYC).", "LAK ground state, with core levels and field gradients, in VASP, 2 runs (162 to 163 atoms): 774 to 874 s each on 16 vCPUs (AMD EPYC)."]}